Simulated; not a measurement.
{"formula": "CuSnF6", "space_group": "C2/c", "property": "magnetic ground state among collinear orders", "method": {"name": "r²SCAN", "program": "dft", "known_error": "On insulators without a U in our tests, it told rightly whether a magnet has a net moment or is an antiferromagnet in 124 of 135, missed measured ordered moments by 0.4 μB on average, and gave an order to 9 of 22 that really have none. Its competing phases and elements may have used any of our builds. Put on one zero, their energies agreed within 0.13 meV per atom in nine of ten, but about one magnetic run in fifty ended in another state."}, "notes": ["The moments are spins alone, and a site's is that within a sphere whose radius is about 0.4 of its atom's shortest bond.", "A label such as F1 counts that element's sites, in the structure's order.", "The values with spin–orbit coupling rest on a further run, with no atom moved and the spins started along c. All the others leave it out."], "caution": "Some of these results are doubtful; see the notes after them.", "structure": {"cell": {"a": 5.052, "b": 8.542, "c": 9.515, "beta": 94.5}, "sites": [["Cu", "4e", 0, 0.3278, 0.25], ["Sn", "4a", 0, 0, 0], ["F", "8f", 0.1371, 0.1676, 0.3775], ["F", "8f", 0.1607, 0.1538, 0.8835], ["F", "8f", 0.166, 0.4864, 0.3732]], "relaxed_in": "r²SCAN", "starting_structure": "a calculated one from the Alexandria database"}, "values": {"magnetic_order": "ferromagnetic", "kind_of_order_is_decided_in_this_method": false, "net_moment_μB_per_formula_unit": 1.0, "magnetisation_T": 0.11, "site_moments_μB": {"Cu": 0.8, "F1": 0.04, "F3": 0.04}, "with_spin_orbit": {"sizes_of_spin_moments_μB": {"Cu": 0.8}, "net_spin_moment_μB_per_formula_unit": 1.0}, "without_it_on_the_same_k_points": {"sizes_of_spin_moments_μB": {"Cu": 0.8}, "net_spin_moment_μB_per_formula_unit": 1.0}, "list_of_orders_from_another_structure_or_filling": [{"order": "spins opposed in 2/3 of the Cu–Cu pairs at 5.00 Å, half at 5.53 Å and half at 7.45 Å", "energy_meV_per_magnetic_atom": -91}, {"order": "spins opposed in 2/3 of the Cu–Cu pairs at 5.00 Å, 1/3 at 5.53 Å and all at 7.45 Å", "energy_meV_per_magnetic_atom": -90}, {"order": "spins opposed in 2/3 of the Cu–Cu pairs at 5.00 Å, 1/3 at 5.53 Å and 2/3 at 7.45 Å", "energy_meV_per_magnetic_atom": -90}, {"order": "spins opposed in 2/3 of the Cu–Cu pairs at 5.00 Å, 2/3 at 5.53 Å and none at 7.45 Å", "energy_meV_per_magnetic_atom": -90}, {"order": "parallel spins", "energy_meV_per_magnetic_atom": 0}]}, "ground_state": {"method": "r²SCAN", "program": "dft", "energy_above_hull_meV_per_atom": 7}, "notes_on_the_results": {"notes": ["By their coarse meshes of k-points, the list's energies can be several meV off.", "The crystal's relaxation began in space group P-31c with 16 atoms in the primitive cell, and didn't keep that symmetry.", "The crystal lies 7 meV per atom above another structure of this formula, a measured one (COD 8103869) in space group P-1.", "The magnetic order is undecided, since the lowest states are too close to rank with confidence. One of them has opposed spins and no net moment, and the values are for another.", "This is the lowest state found from ten collinear starts. The list's distances and energies, per Cu, are from rougher runs with fewer k-points, on the structure to which parallel spins first relaxed. With the two compared states relaxed and with the full k-points, the best other state (spins opposed in none of the pairs at 5.00 Å, all at 5.53 Å and all at 7.45 Å) lies 0.1 meV per Cu higher. The gap depends on the order: in r²SCAN and on the same k-points, another state, with opposed spins and no net moment, has a gap that is 0.18 eV wider. The list leaves out further states, from +16.3 up. In the list, the state at 0 is a metal.", "Parallel spins gain 251 meV per Cu on leaving the crystal's symmetry, under which the electrons share a degenerate level's orbitals equally. That comes from filling some of those orbitals rather than others, together with the distortion, and mostly from the filling if the atoms hardly move.", "The list is from before parallel spins gained 251 meV per Cu, so its differences hold much of that gain, and aren't couplings of the spins.", "Without a U, the gap in r²SCAN of a compound with moments on an open d shell can be several times too narrow."]}}